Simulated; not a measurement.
{"formula": "SrZn2Ge2", "space_group": "I4/mmm", "property": "Seebeck coefficient against doping and temperature", "of": {"carriers": "holes"}, "method": {"name": "Boltzmann equation at a constant relaxation time, on r²SCAN's bands with spin–orbit coupling", "program": "The DFT code and BoltzTraP2 26.3.1", "known_error": "In our tests on six undoped semimetals at 300 K, it had the wrong sign in four, and missed the measured coefficients by 9 to 177 μV/K. In later tests with the DFT code on ScAs and WSi₂, whose bands overlap by over 1 eV, it had the right signs, and missed their small coefficients by up to 7 μV/K. Our only test on a doped crystal whose bands overlap by over 0.1 eV in r²SCAN was Cu₃SbSe₄, which is really a semiconductor, and there it missed measured coefficients by up to 340 μV/K."}, "notes": ["Each mass is that of one parabolic band with as many holes and the same conductivity or Seebeck coefficient. Those are of the holes alone, and count the undoped crystal's own among them.", "The values without an axis are for grains of all orientations side by side.", "While one sign of carrier conducts, the coefficient depends on how the relaxation time changes with energy, and not on its length. The second set of values has scattering in proportion to the density of states, which in doped crystals missed measurements by more, nearly always falling short, and sometimes had the wrong sign. Among undoped semimetals it had the measured sign in CoSi, NbP, NbAs, TaAs and ScAs, but on r²SCAN's bands not in Fe₂VAl.", "Doping only moves the Fermi level in the static crystal's bands, which is crude at 10²¹ per cm³. Phonon drag and polarons are left out, and whether the crystal can be so doped or so heated isn't calculated."], "caution": "Some of these results are doubtful; see the notes after them.", "structure": {"cell": {"a": 4.394, "c": 10.498}, "sites": [["Sr", "2a", 0, 0, 0], ["Zn", "4d", 0, 0.5, 0.25], ["Ge", "4e", 0, 0, 0.3794]], "relaxed_in": "r²SCAN", "starting_structure": "a calculated one from the Materials Project"}, "values": {"seebeck_coefficient_microvolt_per_K": null}, "ground_state": {"method": "r²SCAN", "program": "dft", "energy_above_hull_meV_per_atom": 0, "magnetic_order": "none"}, "notes_on_the_results": {"notes": ["The interpolation misses further points by about 18 meV and puts a band edge 60 meV beyond every calculated level, which is more than our check allows. So the figures are only a guide, and aren't counted as this crystal's values.", "The undoped crystal's own electrons and holes change the coefficient by 10 μV/K or more up to 10²¹ per cm³ at 300 K, up to 10²¹ at 600 K and up to 10²¹ at 900 K, and the second set's often at heavier doping and lower temperature too. Those values hang on the overlap, and on giving electrons and holes the same relaxation time. r²SCAN can close a real gap.", "The bands have an overlap of 0.92 eV, against an overlap of 0.81 eV without spin–orbit coupling. A narrow gap or an overlap can change much with the method, and these results with it.", "Within 0.3 eV of their top, the valence bands have maxima at a point near k = (0.36, 0, 0.95) (4 valleys), at the zone-boundary point k = (0, 0, 1) (one valley, 0.07 eV lower), at a point near k = (0.27, 0.07, 0.99) (8 valleys, 0.11 eV lower) and at a point near k = (0.05, 0.05, 0.75) (2 valleys, 0.15 eV lower). Here k is in the reciprocal axes of the conventional cell. Valleys with a barrier of under 15 meV between them count as one.", "BoltzTraP2 interpolated the bands from 768 k-points that symmetry leaves distinct, and misses further points in and around the overlap by about 18 meV.", "If the real crystal has a gap, even HSE06 may leave it too narrow or closed, since the structure was relaxed without one, which can move the bonds that set it.", "The undoped values hang on the overlap, and the coefficient above all on the assumption that electrons and holes have the same relaxation time.", "The highest power factor is sought among the dopings of 10¹⁷ to 10²¹ per cm³ that give the coefficient the carriers' own sign, and leave the Fermi level within 0.5 eV of the overlap. At 300, 600 and 900 K its coefficient is under 100 μV/K in size, so the carriers' own conduction of heat would leave a poor thermoelectric."]}, "run_times": {"this_property": ["r²SCAN+SOC single point with band energies, 4 runs (5 atoms, 512 k-points): from 10 s (bands at 48 k-points) to 20 s (bands at 258 k-points) on 16 vCPUs (AMD EPYC), summing to 66 s.", "BoltzTraP2, band interpolation and Boltzmann transport (5 atoms, 6 bands, 768 irreducible k-points): 29 s on 4 vCPUs (AMD EPYC).", "BoltzTraP2, band interpolation and search for valleys (5 atoms, 6 bands, 768 irreducible k-points): 26 s on 4 vCPUs (AMD EPYC).", "Together these used 21 vCPU-minutes."]}}